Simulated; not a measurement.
{"formula": "AsI3", "space_group": "R-3", "property": "relaxed structure and ground state", "method": {"name": "PBE+D3", "program": "dft", "in_general": "The crystal is relaxed with density functional theory in a plane-wave PAW code, using PBE+D3, with spin. That is PBE, a GGA functional, with the D3(BJ) correction for dispersion forces. DFT starts from a learned potential's guess (PET-MAD or PET-OMat) where that lies near the starting structure, and from the starting structure too where the guess goes far. A few collinear magnetic orders are tried wherever a moment survives, and the relaxation keeps the starting symmetry unless such an order lowers it. All this is at 0 K, for perfectly ordered crystals, without zero-point energy, spin–orbit coupling or a Hubbard U.", "caveats": ["Spin–orbit coupling, which is left out, may narrow this gap. In our tests on 207 iodides, pooled over methods from PBE and r²SCAN to hybrids and G₀W₀, it took 0.2 eV off the gap in the median, and up to 0.5."]}, "structure": {"cell": {"a": 7.081, "c": 20.01}, "sites": [["As", "6c", 0, 0, 0.1691], ["I", "18f", 0.0072, 0.3307, 0.7498]], "relaxed_in": "PBE+D3", "starting_structure": "a measured one from the Crystallography Open Database", "before_relaxation": {"space_group": "R-3", "cell": {"a": 7.208, "c": 21.436}, "sites": [["As", "6c", 0, 0, 0.1985], ["I", "18f", 0, 0.3182, 0.7489]]}}, "values": {"volume_Å3_per_atom": 36.2, "density_g_per_cm3": 5.22, "formation_energy_eV_per_atom": -0.185, "band_gap_eV": 1.97, "least_direct_gap_eV": 2.0, "magnetic_order": "none"}, "measured": ["Measured at an unlisted temperature: a = 7.208 Å and c = 21.436 Å (Trotter, Zeitschrift für Kristallographie 121, 81, 1965; COD 9008097). The relaxed volume is 9.9% smaller. In the measured cell, the relaxed fractional coordinates put every atom within 0.63 Å of its measured place."], "notes_on_the_results": {"notes": ["Relaxed AsI₃: space group R-3, 8 atoms in the primitive cell, 36.20 Å³ per atom, 5.22 g/cm³", "Neighbours: As has 6 I (3 at 2.83 and 3 at 2.91 Å) [AsI₆ octahedron]. I has 2 As at 2.83 and 2.91 Å (91° apart).", "The strongest bonds, judged by their lengths, form layers, and the shortest contact between those is I–I at 4.07 Å.", "DFT ends in this structure from a learned potential's guess, which lay near the starting structure.", "Formation energy: −0.185 eV per atom, from grey As (space group R-3m) and solid I₂ (space group Cmce).", "Magnetism: no moments survive from a start with parallel spins.", "Band gap (PBE+D3): 1.97 eV, indirect, from a point near k = (0.23, −0.17, 0.5) to a point near k = (0.29, −0.14, 0.26). At their nearest, the two edges' k-points lie 0.11 Å⁻¹ apart. The least direct gap is 2.00 eV, at a point near k = (0.28, −0.15, 0.33). Spin–orbit coupling, which is left out, may narrow this gap. In our tests on 207 iodides, pooled over methods from PBE and r²SCAN to hybrids and G₀W₀, it took 0.2 eV off the gap in the median, and up to 0.5. Here k is in the reciprocal axes of the conventional cell."]}, "run_times": {"this_calculation": ["PBE+D3 single point (8 atoms, 32 k-points, spin-polarised): 9 s on 4 vCPUs (AMD EPYC).", "PBE+D3 relaxation, 2 runs (8 atoms): 16 s (50 k-points, 5 steps) and 37 s (32 k-points, 11 steps) on 4 vCPUs (AMD EPYC).", "PBE+D3 relaxation (8 atoms, 162 k-points, 2 steps): 5 s on 16 vCPUs (AMD EPYC).", "PBE+D3 single point with band energies, 4 runs (8 atoms, 50 k-points): from 6 s (bands at 19 k-points) to 19 s (bands at 95 k-points) on 4 vCPUs (AMD EPYC), summing to 45 s.", "s-dftd3, D3 dispersion energies at several volumes (8 atoms): 1 s on 4 vCPUs (AMD EPYC).", "Together these used 8.5 vCPU-minutes."]}}